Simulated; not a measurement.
{"formula": "HfZrCu4Al2", "space_group": "P-6m2", "property": "optical response and colour of a metal", "method": {"name": "r²SCAN", "program": "dft", "known_error": "In our tests on 21 metals, its reflectance near 633 nm missed the measured one by 4 percentage points in the median, but by 19 to 28 in copper, TiN and AuAl₂, and in an earlier test by 38 in VN."}, "notes": ["The spectrum is that of independent particles, without local fields or spin–orbit coupling. The free electrons' damping isn't calculated, but taken as 0.1 eV. The transitions between bands are smeared by 0.1 eV, and their lifetimes, which would smooth peaks and dips, are left out.", "A reflectance is a flat surface's at normal incidence, and the colour is that of its mirror reflection in daylight. They and ε are means over polarisations. The film is free-standing and has that mean ε, and the sunlight is AM1.5G. The sphere is far smaller than the wavelength, and a value for a range is a mean over photon energy. The dip is the lowest clear local minimum from 390 to 750 nm, and its place is only rough.", "r²SCAN puts the filled d bands of Cu too high, so any transitions from them begin too low, in a true metal by some tenths of an eV.", "The lowest plasmon is taken as the first energy at which ε₁ rises through zero with an ε₂ under 2, or under 5 if that zero is sharp. The strongest peak of energy loss can lie far higher. Over 8 eV ε₁ often grazes zero, so the plasmon can be many eV wide, and another zero could have counted. Its energy hasn't been tested against measurement."], "values": {"unscreened_plasma_energy_of_free_electrons_eV": 3.76, "least_unscreened_plasma_energy_over_polarisations_eV": 3.66, "polarisation_of_plasmon_and_onset": "none, as they are those of the mean ε", "lowest_plasmon_eV": 14.77, "interband_onset_eV": null, "reflectance_percent": {"450 nm": 51, "550 nm": 51, "633 nm": 49, "650 nm": 48}, "permittivity_at_633_nm": {"ε1": 9.7, "ε2": 20}, "dip_in_reflectance": {"wavelength_nm": 690, "reflectance_percent": 47}, "interband_ε2": {"0.5 eV": 15, "0.75 eV": 18, "1 eV": 18, "1.25 eV": 20, "1.5 eV": 22, "2 eV": 21, "3 eV": 14, "5 eV": 11}, "colour_CIELAB": {"L*": 77, "a*": -2, "b*": 1, "C*": 2}, "sunlight_absorbed_by_an_opaque_piece_percent": 49, "daylight_through_a_10_nm_film_percent": 21, "width_of_hyperbolic_range_eV": 0.0, "absorption_of_a_small_sphere_in_water_um2_per_um3": {"400 to 700 nm": 13, "700 to 1350 nm": 4.9}, "mean_interband_ε2_from_800_to_2500_nm": 19}, "structure": {"cell": {"a": 4.186, "c": 7.964}, "sites": [["Hf", "1a", 0, 0, 0], ["Zr", "1d", "1/3", "2/3", 0.5], ["Cu", "2g", 0, 0, 0.3364], ["Cu", "2h", "1/3", "2/3", 0.1592], ["Al", "2i", "2/3", "1/3", 0.2494]], "relaxed_in": "r²SCAN", "starting_structure": "a calculated one from the Open Quantum Materials Database"}, "ground_state": {"method": "r²SCAN", "program": "dft", "energy_above_hull_meV_per_atom": 10, "magnetic_order": "none"}, "notes_on_the_results": {"notes": ["The free electrons' plasma energy is 3.76 eV (3.7 across c and 4.0 along c). The mean ε₁ first rises through zero at 0.70 eV, but with an ε₂ of 22 that is too damped to count as a plasmon. The lowest zero that is sharp, or has little loss, is the plasmon at 14.77 eV.", "Up to 8 eV, the mean ε₂ of the transitions between bands has local peaks of 22 at 1.5 eV and 21 at 2.2 eV. It is already over 1 at 0.3 eV, the lowest energy that is looked at, so no onset is given. A clear window, in which it stays under 1 just above the plasmon, is looked for only where the plasmon lies under 5 eV.", "The absorption of a small sphere of it in water has no strong, clear peak between 0.5 and 5 eV, but rises to 50 μm² per μm³ by 5 eV. The sphere's plasmon needs ε₁ near −3.5 and a small ε₂.", "From 3.19 eV to 4.96 eV, ε₁ is negative for one polarisation and positive for another, and that is the widest of several such stretches. But to count as hyperbolic it has to be larger in size than ε₂ in both, and no such range is 0.05 eV wide. Within that stretch it comes nearest at 3.44 eV, where ε is 4.7 + 11i across c and −5.8 + 16i along c."]}, "run_times": {"this_property": ["r²SCAN single point with independent-particle optics (8 atoms, 726 k-points, 109 bands, k·p interpolation between the k-points): 75 s on 4 vCPUs (AMD EPYC)."]}}